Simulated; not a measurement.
{"formula": "MnSbSe4", "space_group": "C2/m", "property": "lattice thermal conductivity", "of": {"temperature_K": 600}, "method": {"name": "the phonons' Boltzmann equation with three-phonon, four-phonon and isotope scattering but none by electrons or spins, and wave-like tunnelling between branches, on forces from r²SCAN+rVV10", "program": "The DFT code, phono3py 4.13 and FourPhonon 1.3, with our own scripts for the force constants", "known_error": "In our test on six metals, against the lattice's part in published calculations that have the electrons' scattering, three came within 15% and three were about 2 to 4 times too high, and four carbides and nitrides that we checked for their high values were 4 to 9 times too high."}, "notes": ["The crystal is taken as perfectly ordered, and any mixing of its elements on one kind of site, as in a solid solution, would usually lower the conductivity, and greatly if their masses differ widely.", "The conductivity is a mean over directions, for the perfect lattice as it is at 0 K, whether or not that survives to this temperature.", "The force constants were fitted to the forces in 118 randomly displaced supercells, without the long-range forces of Born charges, which need a gap.", "Across weak bonds the value is the least sure: in three layered crystals, other random supercells moved it by 11 to 24%, and the ratio of the best direction to the worst by up to 37%.", "The forces are those of the antiferromagnetic state that was calculated, at 0 K. Heat that the spins carry is left out, and so is their scattering of phonons. That scattering would lower the lattice's part, above all where the spins are disordered.", "The strongest bonds set the cubic forces' share, which says little of a loosely held atom.", "The carriers' medians are weighted by the heat that each mode carries, and that of the free path needn't be the product of the other two. These medians follow whichever modes still carry the heat, so more scattering can raise them.", "The carriers' speed along a direction is only its part that way, and the figures that name no direction are of the mean.", "Branches are counted from the lowest at each wavevector.", "The phonons' mesh has 2,090 wavevectors, and a listed mode's share of the heat is that of all its equivalent wavevectors together. The modes nearest Γ also stand for the longer waves that the mesh misses, so their shares, and those of the lowest frequencies, depend on the mesh.", "Tunnelling between branches is in the conductivity, and is left out of the shares of the heat and of the medians.", "An element's sites are numbered in the order in which the structure lists them.", "The heat capacity and the diffusivity too are the vibrations' alone.", "The supercells' electrons are smeared by 0.2 eV, which weakens any anomaly that comes from the Fermi surface.", "Wavevectors q are in the reciprocal axes of the conventional cell.", "The values leave out spin–orbit coupling.", "The remaining notes are on the crystal's structure and ground state.", "Without a U, r²SCAN+rVV10 can turn an insulating sulfide or selenide with moments into a metal, as r²SCAN did GaV₄S₈ in our tests, though most such metals had no gap in HSE06 either.", "r²SCAN+rVV10 can give a metal moments that are too large, or that the real one lacks, and can choose the wrong order."], "caution": "Some of these results are doubtful; see the notes after them.", "values": {"conductivity_W_per_m_K": 3.4, "conductivity_by_axis_W_per_m_K": {"a": 0.74, "b": 5.3, "c": 4.3}, "principal_conductivities_W_per_m_K": [0.62, 4.3, 5.3], "isotopically_pure_conductivity_W_per_m_K": 3.4, "conductivity_in_100_nm_grains_W_per_m_K": 2.6, "conductivity_by_axis_within_one_100_nm_grain_W_per_m_K": {"a": 0.47, "b": 4.1, "c": 3.2}, "frequency_below_which_heat_is_carried_in_100_nm_grains_cm-1": {"50%": 59, "90%": 106}, "percent_of_heat_by_the_lowest_three_branches_in_100_nm_grains": 67, "lattice_thermal_diffusivity_mm2_per_s": 2.0, "isochoric_heat_capacity_MJ_per_m3_K": 1.71, "heat_carriers": {"median_free_path_nm": 21, "median_speed_km_per_s": 2.2, "median_lifetime_ps": 8.1, "percent_of_heat_capacity_that_carries_half_the_heat": 2.3}, "heat_carriers_along_the_best_direction": {"median_speed_km_per_s": 1.8, "median_lifetime_ps": 7.6, "percent_of_heat_capacity_that_carries_half_the_heat": 1.9}, "heat_carriers_along_the_worst_direction": {"median_speed_km_per_s": 1.2, "median_lifetime_ps": 32, "percent_of_heat_capacity_that_carries_half_the_heat": 0.12}, "frequency_below_which_heat_is_carried_cm-1": {"50%": 48, "90%": 98}, "percent_of_heat_by_frequency_cm-1": {"0 to 20": 11, "20 to 40": 28, "40 to 60": 21, "60 to 80": 18, "80 to 100": 13, "100 to 120": 4, "120 to 140": 1, "over 140": 4}, "percent_of_heat_by_branch": {"1": 13, "2": 27, "3": 33, "4": 11, "5": 8, "6": 2, "7 to 18": 5}, "modes_that_carry_the_most_heat": [{"branch": 3, "at": "q = (1/5, 1/19, 0)", "equivalent_wavevectors": 4, "frequency_cm-1": 22, "speed_km_per_s": 3.9, "lifetime_ps": 43, "percent_of_heat": 1.9}, {"branch": 3, "at": "q = (0, 0, 1/11)", "equivalent_wavevectors": 2, "frequency_cm-1": 20, "speed_km_per_s": 4.2, "lifetime_ps": 69, "percent_of_heat": 1.8}, {"branch": 3, "at": "q = (0, 1/19, 0)", "equivalent_wavevectors": 2, "frequency_cm-1": 21, "speed_km_per_s": 4.3, "lifetime_ps": 58, "percent_of_heat": 1.6}, {"branch": 3, "at": "q = (0, 1/19, 1/11)", "equivalent_wavevectors": 4, "frequency_cm-1": 29, "speed_km_per_s": 4.2, "lifetime_ps": 29, "percent_of_heat": 1.4}, {"branch": 3, "at": "q = (1/5, 1/19, −1/11)", "equivalent_wavevectors": 4, "frequency_cm-1": 29, "speed_km_per_s": 4.0, "lifetime_ps": 25, "percent_of_heat": 1.1}, {"branch": 3, "at": "q = (1/5, 0, −1/11)", "equivalent_wavevectors": 2, "frequency_cm-1": 22, "speed_km_per_s": 3.9, "lifetime_ps": 42, "percent_of_heat": 1.0}, {"branch": 3, "at": "q = (1/5, 1/19, 1/11)", "equivalent_wavevectors": 4, "frequency_cm-1": 31, "speed_km_per_s": 3.9, "lifetime_ps": 28, "percent_of_heat": 1.0}, {"branch": 3, "at": "q = (1/5, 0, 0)", "equivalent_wavevectors": 2, "frequency_cm-1": 13, "speed_km_per_s": 2.3, "lifetime_ps": 99, "percent_of_heat": 1.0}], "heat_capacity_weighted_anharmonic_linewidth_percent_of_frequency": 2.4, "cubic_forces_at_classical_thermal_displacements_percent_of_harmonic": 28, "four_phonon_percent_of_heat_carrying_phonons_scattering": 11, "tunnelling_percent_of_conductivity": 2}, "structure": {"cell": {"a": 12.089, "b": 3.7, "c": 6.517, "beta": 99.99}, "sites": [["Mn", "2a", 0, 0, 0], ["Sb", "2d", 0, 0.5, 0.5], ["Se", "4i", 0.129, 0, 0.3413], ["Se", "4i", 0.3804, 0, 0.1043]], "relaxed_in": "r²SCAN+rVV10", "starting_structure": "a calculated one from the Alexandria database"}, "ground_state": {"method": "r²SCAN+rVV10", "program": "dft", "energy_above_hull_meV_per_atom": 39, "magnetic_order": "antiferromagnetic", "kind_of_order_is_decided_in_this_method": false}, "notes_on_the_results": {"notes": ["Its phonons live so long that scattering by electrons, which is left out, may well dominate. So the conductivity may be several times too high, and fall too fast with temperature.", "The direction of the lowest principal value lies along the normal to b and c.", "In r²SCAN+rVV10 the crystal has no gap, or one of under 0.1 eV. Heat that electrons carry, which is most of a good metal's, is left out, and so is their scattering of phonons. In our test, InAs, InSb and black phosphorus, whose calculated gaps are under 0.1 eV, came within 13% of their measured conductivities. Cu, TiC and θ-TaN came within 15% of the lattice's part in published calculations that have that scattering, but W was 4 times as high. Al was about 2 to 3.5 times as high as published even without it. TiN, HfN, TaC and NbC, which were checked for their high values, were 4 to 9 times as high as published lattice parts.", "The conductivity would be 15% higher without four-phonon scattering, and 6% lower in the relaxation-time approximation.", "Our own correction for the longest sound waves, which phono3py's mesh samples poorly, gives 7% of the conductivity.", "The grains' walls are taken to scatter every phonon. The conductivity in grains includes 0.08 W/(m K) of tunnelling, which was calculated again with the walls' scattering added to the modes' widths. The values by axis within one grain include tunnelling.", "By the fitted force constants, the lowest optical mode at Γ is 79 cm⁻¹, moving the atoms mostly along b, with 60% of its kinetic energy on Se (46% on Se2 and 14% on Se1) and 30% on Sb; and the lowest mode of the waves that double the cell, at the zone-boundary point q = (1, 0, 0), is 21 cm⁻¹, moving the atoms mostly along b, with 63% of its kinetic energy on Se (33% on Se1 and 30% on Se2), 26% on Sb and 11% on Mn. Under 40 cm⁻¹ the fit can be off by tens of cm⁻¹, and can hide a weak instability. A mode can be low because its atoms are heavy, so these shares needn't show which atom is held most loosely.", "A separate calculation of its harmonic spectrum, by frozen waves, found no imaginary mode at its own wavevectors.", "The remaining notes are on the crystal's structure and ground state.", "The magnetic order is undecided, since the lowest states are too close to rank with confidence."]}, "run_times": {"this_property": ["Drawing of randomly displaced supercells: 1 s on 4 vCPUs (AMD EPYC).", "r²SCAN+rVV10 single point, 122 runs (spin-polarised): from 41 s (48 atoms, 16 k-points) to 2.5 min (60 atoms, 36 k-points) on 16 vCPUs, summing to 2.5 h.", "phono3py and FourPhonon, phonon Boltzmann transport with three-phonon scattering and randomly sampled four-phonon processes, after a fit of force constants to given forces (6 atoms, 2,090 three-phonon q-points): 5.2 min on 16 vCPUs (AMD EPYC).", "Together these used 41 vCPU-hours."]}}